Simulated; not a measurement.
{"formula": "AgAu7In2Sb2", "space_group": "C2/m", "property": "Mössbauer parameters", "of": {"nucleus": "197Au"}, "method": {"name": "r²SCAN", "program": "dft", "known_error": "Those of linear gold(I) were 11 to 38% too small, and those of square-planar gold(III) up to 1.9 mm/s off, most of all where the measured one is near zero."}, "notes": ["Spin–orbit coupling is left out, which can move the gradients at and beside Au, In and Sb. In our tests it moved some heavy elements' by next to nothing, and Bi's in Bi₂Se₃ by over half.", "The line was fitted to shifts from −1.47 to +2.45 mm/s, so one outside that range may be further off."], "caution": "Some of these results are doubtful; see the notes after them.", "structure": {"cell": {"a": 5.761, "b": 5.728, "c": 15.79, "beta": 92.46}, "sites": [["Ag", "2a", 0, 0, 0], ["Au", "2b", 0, 0.5, 0], ["Au", "4i", 0.3426, 0, 0.5753], ["Au", "8j", 0.2345, 0.2499, 0.8638], ["In", "4i", 0.471, 0, 0.741], ["Sb", "4i", 0.1479, 0, 0.411]], "relaxed_in": "r²SCAN", "starting_structure": "a calculated one from the Alexandria database"}, "values": {"sites": {"Au1": {"isomer_shift_mm_per_s": null, "quadrupole_splitting_mm_per_s": -0.29, "Vzz_1e21_V_per_m2": -2.72, "asymmetry": 0.04, "Vzz_axis": "at 90° to its shortest bond (to Ag)"}, "Au2": {"isomer_shift_mm_per_s": null, "quadrupole_splitting_mm_per_s": -1.11, "Vzz_1e21_V_per_m2": -10.4, "asymmetry": 0.2, "Vzz_axis": "towards a neighbouring Sb"}, "Au3": {"isomer_shift_mm_per_s": null, "quadrupole_splitting_mm_per_s": 0.5, "Vzz_1e21_V_per_m2": 4.55, "asymmetry": 0.48, "Vzz_axis": "along c"}}}, "ground_state": {"method": "r²SCAN", "program": "dft", "energy_above_hull_meV_per_atom": 79, "magnetic_order": "none"}, "notes_on_the_results": {"notes": ["The parameters are for atoms at rest. Velocities are for the γ ray of 77.3 keV. The splitting has the sign of eQVzz, for the ground level's tabulated quadrupole moment Q of +547 mb (Stone, IAEA, INDC(NDS)-0833, 2021). A site's number counts its element's sites in the structure's order.", "At Au1 the isomer shift comes out as +0.43 mm/s.", "At Au1, a coarser mesh of k-points changes the quadrupole splitting by 0.04 mm/s.", "At Au2 the isomer shift comes out as +3.15 mm/s.", "At Au3 the isomer shift comes out as +1.16 mm/s.", "At Au3, a coarser mesh of k-points changes the quadrupole splitting by 0.04 mm/s.", "By Löwdin's projections in the DFT code, Au1's d orbitals hold 9.79 electrons, and dxy + dx²−y² − (dxz + dyz)/2 − dz² is +0.01, with z along the axis of Vzz; Au2's d orbitals hold 9.61 electrons, and dxy + dx²−y² − (dxz + dyz)/2 − dz² is +0.06, with z along the axis of Vzz; Au3's d orbitals hold 9.72 electrons, and dxy + dx²−y² − (dxz + dyz)/2 − dz² is 0.00, with z along the axis of Vzz. These counts move charge from anions to cations, so they compare only between sites with like neighbours, and to about 0.03 electron. A positive imbalance makes Vzz more positive, but uneven p orbitals, which aren't counted, often outweigh it.", "The isomer shift is against a source in Pt, from the density at the nucleus by a straight line that is fitted to the measured shifts of 12 sites. It misses those by nearly a fifth of their range, so the shift isn't given as a value."]}, "run_times": {"this_property": ["r²SCAN single point with electric field gradients (12 atoms, 726 k-points): 70 s on 16 vCPUs (Intel Xeon).", "r²SCAN single point with electric field gradients on a coarser k-mesh as a check (12 atoms, 392 k-points): 1.9 min on 4 vCPUs (Intel Xeon).", "r²SCAN single point (12 atoms, 392 k-points): 49 s on 16 vCPUs (Intel Xeon).", "Together these used 39 vCPU-minutes."]}}